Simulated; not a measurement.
{"formula": "Ba5Co5O14", "space_group": "C2", "property": "relaxed structure and formation energy", "method": {"name": "r²SCAN+U (U = 2.3 eV on Co)", "program": "dft", "known_error": "On oxides and halides with a U in our tests, it missed measured formation enthalpies by 0.03 eV per atom and volumes by 1% on average. Its competing phases and elements may have used any of our builds. Put on one zero, their energies agreed within 0.13 meV per atom in nine of ten, but about one magnetic run in fifty ended in another state."}, "notes": ["A learned potential took the relaxation's first steps, and DFT finished it. No distortion of lower symmetry was looked for, except any that an order of spins or orbitals brings, so the crystal may be unstable against one.", "The hull is built from a list of measured and predicted phases of these elements, in the same method. Most of those were relaxed by a learned potential and then loosely by DFT, which in a few left the potential's cell as it was.", "The energies of the metals with a U, and of O₂, F₂ and Cl₂, each have a shift that is fitted to measured formation enthalpies.", "A label such as Ba1 counts that element's sites, in the structure's order.", "The formation energy is relative to bcc Ba, Co's fitted energy and O₂'s fitted energy.", "In our tests on oxides, the gap in r²SCAN with a U missed measured ones by 0.5 eV on average, and was about as often too wide as too narrow.", "r²SCAN+U can choose the wrong magnetic order, or give one to a crystal that really has none.", "With a U, an order of the d orbitals can distort a crystal far more than it really does."], "caution": "Some of these results are doubtful; see the notes after them.", "values": {"formation_energy_eV_per_atom": -1.994, "energy_above_hull_meV_per_atom": 2, "band_gap_eV": 1.23, "gap_is_direct": false, "least_direct_gap_eV": 1.31, "density_g_per_cm3": 6.06, "volume_Å3_per_atom": 13.76, "magnetic_order": "ferrimagnetic", "kind_of_order_is_decided_in_this_method": false, "net_moment_μB_per_formula_unit": 9.0, "dimensions_of_bonding": 3, "is_polar": true, "nearest_neighbours_Å": {"Co–O": 1.74, "Ba–O": 2.63}, "neighbours": {"Ba1": "12 O at 2.80 to 3.46 Å and 2 Co at 3.46 Å", "Ba2": "10 O at 2.63 to 2.89 Å", "Ba3": "12 O at 2.83 to 3.21 Å [BaO₁₂ anticuboctahedron]", "Co1": "6 O (4 at 1.86 and 2 at 1.91 Å) [CoO₆ octahedron, angles 82 to 98°]", "Co2": "6 O at 1.90 to 1.97 Å [CoO₆ octahedron, angles 81 to 96°]", "Co3": "4 O at 1.74 to 1.82 Å [CoO₄ tetrahedron, angles 107 to 113°]", "O1, O2 and O5": "2 Co at 1.86 to 1.92 Å (81 to 82° apart) and 4 Ba at 2.70 to 2.86 Å", "O3, O4 and O6": "2 Co at 1.80 to 1.97 Å (162 to 169° apart) and 4 Ba at 2.80 to 3.21 Å", "O7": "1 Co at 1.74 Å and 4 Ba (1 at 2.63 and 3 at 3.10 to 3.46 Å)"}, "shortest_distances_of_other_pairs_Å": {"Co–Co": 2.47, "Ba–Co": 3.33, "Ba–Ba": 3.78}, "lowest_mixture_of_other_formulas": [{"formula": "Ba8Co7O21", "space_group": "Cc", "share_of_atoms": 0.9, "formation_energy_eV_per_atom": -2.042, "structure_is_from": "the Materials Project"}, {"formula": "Co3O4", "space_group": "Fd-3m", "share_of_atoms": 0.058, "formation_energy_eV_per_atom": -1.309, "structure_is_from": "the Materials Project"}, {"formula": "BaCoO3", "space_group": "P6_3/mmc", "share_of_atoms": 0.042, "formation_energy_eV_per_atom": -1.956, "structure_is_from": "the Materials Project"}], "energy_above_that_mixture_meV_per_atom": 2}, "structure": {"cell": {"a": 9.828, "b": 5.663, "c": 11.868, "beta": 90.02}, "sites": [["Ba", "2a", 0, 0, 0], ["Ba", "4c", 0.1661, 0.4843, 0.7713], ["Ba", "4c", 0.1678, 0.4814, 0.4195], ["Co", "2b", 0, 0.9814, 0.5], ["Co", "4c", 0.0025, 0.9827, 0.2916], ["Co", "4c", 0.1672, 0.4839, 0.1388], ["O", "4c", 0.0712, 0.2004, 0.6009], ["O", "4c", 0.0707, 0.763, 0.6019], ["O", "4c", 0.0798, 0.2315, 0.1981], ["O", "4c", 0.08, 0.7446, 0.191], ["O", "4c", 0.1485, 0.981, 0.3967], ["O", "4c", 0.1643, 0.9862, 0.8011], ["O", "4c", 0.168, 0.4636, 0.9928]], "relaxed_in": "r²SCAN+U (U = 2.3 eV on Co)", "before_relaxation": {"source": "a calculated one from the Materials Project", "space_group": "P-3m1", "cell": {"a": 5.666, "c": 11.909}, "sites": [["Ba", "1a", 0, 0, 0], ["Ba", "2d", "1/3", "2/3", 0.2268], ["Ba", "2d", "1/3", "2/3", 0.5816], ["Co", "1b", 0, 0, 0.5], ["Co", "2c", 0, 0, 0.2917], ["Co", "2d", "1/3", "2/3", 0.8591], ["O", "2d", "1/3", "2/3", 0.005], ["O", "6i", 0.1452, 0.8548, 0.3973], ["O", "6i", 0.1616, 0.8384, 0.8017]]}}, "notes_on_the_results": {"notes": ["The crystal's relaxation began in space group P-3m1 with 24 atoms in the primitive cell, and didn't keep that symmetry.", "Through its 12 O, Ba1 shares faces with 6 Ba and 2 Co, edges with 6 Ba and 6 Co, and corners with 6 Ba. Through its 10 O, Ba2 shares faces with 7 Ba and 3 Co, edges with 3 Co, and corners with 6 Ba and 4 Co. Through its 12 O, Ba3 shares faces with 7 Ba and 7 Co, and corners with 9 Ba and 3 Co. Through its 6 O, Co1 shares faces with 6 Ba and 2 Co, and corners with 6 Ba. Through its 6 O, Co2 shares faces with 7 Ba and 1 Co, and corners with 3 Ba and 3 Co (Co–O–Co 162 to 169°). Through its 4 O, Co3 shares a face with 1 Ba, edges with 6 Ba, and corners with 1 Ba and 3 Co (Co–O–Co 162 to 169°).", "Another structure of this formula, one from the Materials Project in space group P-3m1, is level with the crystal, and has nearly the same volume.", "The magnetic order is undecided, since the lowest states are too close to rank with confidence.", "Occupations of the d shells' natural orbitals, out of 1 for each spin, with U = 2.3 eV on Co: Co1, majority 1.00 × 2, 0.99, 0.54, 0.53 and minority 1.00, 0.99, 0.47, 0.38, 0.22; Co2, majority 1.00, 0.99 × 2, 0.37, 0.36 and minority 0.98, 0.97 × 2, 0.31, 0.30; Co3, majority 1.00 × 2, 0.99 × 3 and minority 0.43, 0.42, 0.40, 0.38, 0.35.", "The electrons with a U may settle in several states, and this is the lowest that a search found in this cell. The orbitals with a U have less symmetry than the starting structure, and the atoms were free to follow.", "The band gap runs from the top of the valence bands at Γ in the majority spin to the bottom of the conduction bands at the zone-boundary point k = (1, 0, 0) in the other. The least direct gap within one spin lies at the zone-boundary point k = (1, 0, 0). Here k is in the reciprocal axes of the conventional cell."]}, "run_times": {"relaxation_and_ground_state": ["r²SCAN+U single point, 5 runs (24 atoms, 36 k-points, spin-polarised): 33 s to 17 min each on 4 vCPUs (AMD EPYC), summing to 47 min.", "r²SCAN+U search for the lowest filling of the orbitals, 4 runs (24 atoms, 9 k-points, spin-polarised, light settings): 2.0 to 76 min each on 4 vCPUs (AMD EPYC), summing to 95 min.", "r²SCAN+U single point, 12 runs (24 atoms): from 16 s (30 k-points, light settings) to 99 s (30 k-points, spin-polarised) on 4 vCPUs, summing to 9.9 min.", "r²SCAN+U single point, 18 runs (spin-polarised): from 22 s (48 atoms, 16 k-points, light settings) to 98 s (48 atoms, 60 k-points) on 16 vCPUs (AMD EPYC), summing to 12 min.", "r²SCAN+U relaxation, 4 runs (24 atoms): from 36 s (30 k-points, 7 steps) to 4.4 min (30 k-points, spin-polarised, 7 steps) on 4 vCPUs, summing to 12 min.", "r²SCAN+U relaxation (24 atoms, 32 k-points, spin-polarised, 7 steps): 7 s on one H100 GPU.", "r²SCAN+U relaxation, 6 runs (spin-polarised): from 54 s (48 atoms, 15 k-points, 7 steps) to 1.8 min (24 atoms, 120 k-points, 2 steps) on 16 vCPUs, summing to 8.6 min.", "r²SCAN+U single point with band energies, 2 runs (24 atoms, 120 k-points, spin-polarised): 44 s (bands at 10 k-points) and 84 s (bands at 74 k-points) on 16 vCPUs (AMD EPYC).", "Together these used 17 vCPU-hours and 7 s of an H100."]}}